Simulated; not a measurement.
{"formula": "Mg3Mn5O4(BO3)4", "space_group": "P1", "property": "orbital make-up of the electronic states", "method": {"name": "r²SCAN+U (U = 1.7 eV on Mn), with Löwdin's projections of the states", "program": "our DFT code", "known_error": "In our tests on eleven compounds of Cr to Ni, VASP's U, which acts on other orbitals than our DFT code's, gave the d states 1 to 9 points more of the valence edge, in one made the lowest empty state another band's, and moved the d states' centre up by up to 0.4 eV and the anion's p down by up to 0.6 in the five where those were compared, while another choice of orbitals often changes a share by 10 to 60% of itself."}, "notes": ["Our DFT code projects the states on free atoms' orbitals, made orthogonal by Löwdin's method, and our own script averages over energy, so counts and shares are approximate.", "A shell's centre is the mean energy of the middle 80% of its filled states, over all its element's atoms, and its marks are the means around their 10% and 90% points. Its count includes its share of the bonds, so a formally empty shell has one too.", "What a shell has below the lowest energy that is counted, as in the 2s bands of N, O and F, is left out, so its count can be short.", "Energies are from the valence-band top, and states are counted down to −12 eV. A shell may have gaps between its marks, so its centre is a mean and needn't be a level. Weight in a distant band can pull a mark far out, and the centre too.", "The U lowers the filled states of the shell that it acts on and raises the empty ones, so these figures depend on its size.", "The shares of the highest filled and the lowest empty state are means over any states that are degenerate with them. Those within 0.3 eV can differ, since a flatter band nearby can outweigh that state.", "The rest of the states lies in shells that aren't named, such as most elements' outer s, or in no orbital, as between the atoms. Most metals' empty p shells aren't projected on, so their neighbours' counts and shares take in part of that weight.", "The remaining notes are on the crystal's structure and ground state.", "In our tests on oxides, the gap in r²SCAN with a U missed measured ones by 0.5 eV on average, and was about as often too wide as too narrow.", "r²SCAN+U can choose the wrong magnetic order, or give one to a crystal that really has none."], "caution": "The crystal's structure or ground state is in some doubt; see the notes after the results.", "structure": {"cell": {"a": 3.191, "b": 9.284, "c": 9.379, "alpha": 90.12, "beta": 85.72, "gamma": 89.83}, "sites": [["Mg", "1a", 0, 0, 0], ["Mg", "1a", 0.003, 0.1344, 0.5006], ["Mg", "1a", 0.5131, 0.5002, 0.2928], ["Mn", "1a", 0.0148, 0.3774, 0.0182], ["Mn", "1a", 0.0182, 0.7555, 0.5119], ["Mn", "1a", 0.5027, 0.8811, 0.2784], ["Mn", "1a", 0.4998, 0.2534, 0.7788], ["Mn", "1a", 0.507, 0.6325, 0.793], ["B", "1a", 0.5308, 0.1844, 0.2352], ["B", "1a", 0.5324, 0.9506, 0.7329], ["B", "1a", 0.9848, 0.6856, 0.0639], ["B", "1a", 0.9871, 0.4473, 0.5554], ["O", "1a", 0.0171, 0.5563, 0.1376], ["O", "1a", 0.0217, 0.5776, 0.6289], ["O", "1a", 0.031, 0.2047, 0.9127], ["O", "1a", 0.0377, 0.9306, 0.4104], ["O", "1a", 0.4776, 0.4275, 0.8853], ["O", "1a", 0.4838, 0.7053, 0.3803], ["O", "1a", 0.4982, 0.0567, 0.1572], ["O", "1a", 0.4986, 0.0784, 0.6565], ["O", "1a", 0.5235, 0.9522, 0.8763], ["O", "1a", 0.5263, 0.1809, 0.378], ["O", "1a", 0.5624, 0.3149, 0.1614], ["O", "1a", 0.5699, 0.8218, 0.6563], ["O", "1a", 0.9577, 0.8165, 0.1366], ["O", "1a", 0.9561, 0.3194, 0.6327], ["O", "1a", 0.9903, 0.4484, 0.4124], ["O", "1a", 0.9847, 0.6861, 0.9209]], "relaxed_in": "r²SCAN+U (U = 1.7 eV on Mn)", "starting_structure": "a calculated one from the Materials Project"}, "values": {"filled_shells": {"Mn 3d": {"electrons_per_atom": 5.0, "centre_eV": -3.96, "lower_mark_eV": -6.6, "upper_mark_eV": -1.3}, "B 2p": {"electrons_per_atom": 1.0, "centre_eV": -6.17, "lower_mark_eV": -7.5, "upper_mark_eV": -4.0}, "O 2p": {"electrons_per_atom": 5.1, "centre_eV": -4.48, "lower_mark_eV": -7.4, "upper_mark_eV": -2.0}}, "shares_within_0.3_eV_of_the_valence_band_top_percent": {"Mn 3d": 58, "O 2p": 36, "B 2p": 2, "the rest": 4}, "shares_within_0.3_eV_of_the_conduction_band_bottom_percent": {"Mn 3d": 53, "O 2p": 41, "B 2p": 1, "the rest": 6}, "shares_of_the_highest_filled_state_percent": {"Mn 3d": 54, "O 2p": 41, "B 2p": 3, "the rest": 2}, "shares_of_the_lowest_empty_state_percent": {"Mn 3d": 53, "O 2p": 40, "B 2p": 1, "the rest": 7}, "other_spins_edge_below_the_valence_band_top_eV": 0.73, "other_spins_edge_above_the_conduction_band_bottom_eV": 0.11, "top_and_bottom_have_opposite_spins": false}, "ground_state": {"method": "r²SCAN+U", "program": "our DFT code", "energy_above_hull_meV_per_atom": 0, "magnetic_order": "ferrimagnetic", "kind_of_order_is_decided_in_this_method": false}, "notes_on_the_results": {"notes": ["The remaining notes are on the crystal's structure and ground state.", "The magnetic order is undecided, since the lowest states are too close to rank with confidence.", "The electrons with a U may settle in several states, and this is the lowest that a search found in this cell."]}, "run_times": {"this_property": ["Our DFT code, r²SCAN+U single point with density of states (28 atoms, 72 k-points, 612-point k-mesh for the density of states, spin-polarised): 11 min on 16 vCPUs (AMD EPYC)."]}}